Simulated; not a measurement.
{"formula": "Ag2CdSiTe2Se2", "space_group": "C2", "property": "point defect", "of": {"defect": "Sr on Ag's site"}, "method": {"name": "r²SCAN+rVV10 supercell at one k-point, searched from several starting structures in PBEsol, corrected for its size, and set against HSE06's band edges", "program": "VASP 6.6.1, with our DFT code for the band edges and the permittivity, and pydefect 0.10.1 for the correction"}, "notes": ["Charges from +1 to −1 were calculated, in a supercell of 48 atoms whose images lie 11.4 Å apart. There, at one mean-value k-point, away from Γ, VASP relaxed twelve defect structures with PBEsol, and then, with r²SCAN+rVV10, the best at each charge that the defect held. A relaxation stops, often at its first step in the second functional, once it is predicted to gain under 4 meV more in the first or 8 meV in the second, and that gain is counted. One that runs out of steps may have up to 50 meV left. The size correction (after Kumagai and Oba) uses a static permittivity of 10.2 to 11.5 by axis.", "Only the nearest neighbours are listed, so longer bonds may be left out.", "The remaining notes are on the crystal's structure and ground state.", "r²SCAN+rVV10 puts Cu's and Ag's filled d levels too high, so such a compound's gap is typically 0.6 to 1.1 eV too narrow, and can close.", "With spin–orbit coupling a gap in r²SCAN+rVV10 is usually too narrow, so it needn't be nearer the real one than the gap without."], "caution": "Some of these results are doubtful; see the notes after them.", "structure": {"cell": {"a": 13.541, "b": 6.044, "c": 6.004, "beta": 114.75}, "sites": [["Ag", "4c", 0.2487, 0, 0.2842], ["Cd", "2a", 0, 0.533, 0], ["Si", "2b", 0, 0.051, 0.5], ["Te", "4c", 0.1277, 0.8039, 0.8387], ["Se", "4c", 0.1102, 0.253, 0.3738]], "relaxed_in": "r²SCAN+rVV10", "starting_structure": "a calculated one from the Open Quantum Materials Database"}, "values": {"stable_charges": null, "transition_levels": null, "formation_energy_with_fermi_level_at_valence_band_top_eV": null, "formation_energy_with_fermi_level_in_mid_gap_eV": null}, "ground_state": {"method": "r²SCAN+rVV10", "program": "our DFT code", "energy_above_hull_meV_per_atom": 60, "magnetic_order": "none"}, "notes_on_the_results": {"notes": ["The band edges are HSE06's, by our DFT code, 1.3 eV apart. Aligned by the mean electrostatic potential, HSE06's valence-band top lies 0.34 eV below r²SCAN+rVV10's, and its conduction-band bottom 0.20 eV above r²SCAN+rVV10's, whose gap is 0.79 eV with the supercell's settings. These values leave out spin–orbit coupling, which narrows the ground state's gap by 0.11 eV. Unless it is said below, a deep level stays put while those edges move, so its depth changes by that edge's shift.", "The defect's levels aren't settled, since at a charge of −1 the whole cell rearranged. Started from the same rearrangement, the perfect supercell gains nothing that matters in PBEsol, so the rearrangement is the defect's own, and reaches too far for this cell.", "The study goes on without counting those runs of the defect, so none of the numbers below is settled. That leaves no calculated state at a charge of −1, though one there may be stable. It may lie far lower, so any formation energy below may be far too high, and any charge beyond those that were calculated is a guess. As the Fermi level rises through the gap, the defect's charge goes from +1 to 0. (+1/0) is shallow: no deeper state of its electron was found, and a hydrogen-like model with a calculated band mass of 0.13 free-electron masses binds it by roughly 0.015 eV.", "At a charge of +1, it has 2 Se at 2.91 Å, 3 Te at 3.18 to 3.62 Å and 1 Ag at 3.42 Å, where Ag had 2 Se at 2.61 to 2.64 Å and 2 Te at 2.75 to 2.78 Å, and lies 0.7 Å off the site.", "Formation energy, not settled: 1.29 eV with the Fermi level in mid-gap (0.63 eV at the valence-band top and 1.94 eV at the conduction-band bottom), under the conditions of growth that favour the defect most, with chemical potentials, counted from the elements at 0 K, of −4.20 eV for Sr and −0.05 eV for Ag, in equilibrium with solid Ag₂Te from the Materials Project, solid SiSe₂ (structure by analogy), solid Ag₈SiTe₆ from Alexandria and solid Sr₂Si₂Se₅ (structure by analogy). These energies put the crystal 60 meV per atom above its competing phases of other formulas, so it is taken as level with them, which narrows the chemical potentials' range or fixes them.", "At a charge of −1 at least one starting structure didn't settle, or rearranged the whole cell, and is left out. At a charge of −1 the extra electrons spread widely from each of the search's usual starting structures that settled in PBEsol, whose conduction band lies too low. So four distorted starting structures were relaxed again at a k-point where that band lies 0.31 eV higher. The lowest structure that kept those electrons localised is the best at that charge back at the usual k-point, but its distortion reaches too far for this cell. A DX centre isn't ruled out.", "These further numbers aren't settled. A state at a charge of −1 isn't counted, since the whole cell rearranged. If it is counted, then by r²SCAN+rVV10's own states, at +1 and −1, the uncounted state at a charge of −1 misses being stable by 0.44 eV."], "on_the_method": {"known_error": "Twenty donors' levels were 0.15 eV from measured ones on average, but the seven deeper than 0.1 eV were 0.4 off and the worst 1.4; formation energies were 0.5 eV off for Schottky and Frenkel pairs, nearly all in halides, and a like calculation of neutral oxygen vacancies was 0.8 eV off."}}, "run_times": {"this_property": ["Our DFT code, r²SCAN single point, 2 runs (8 atoms): 10 s (48 k-points) and 22 s (200 k-points) on 4 vCPUs.", "Our DFT code, r²SCAN single point with band energies, 3 runs (8 atoms, 96 k-points): from 16 s (bands at 17 k-points) to 44 s (bands at 180 k-points) on 4 vCPUs, summing to 96 s.", "Our DFT code, HSE06 single point with band energies (8 atoms, 75 k-points, bands at 2 k-points): 2.4 min on 16 vCPUs (AMD EPYC).", "Our DFT code, HSE06 single point (8 atoms, 75 k-points): 1.8 min on 16 vCPUs (AMD EPYC).", "Our DFT code, r²SCAN single point with band energies (8 atoms, 100 k-points, bands at 4 k-points): 16 s on 4 vCPUs (AMD EPYC).", "Our DFT code, r²SCAN DFPT Γ-point phonons, permittivity and Born charges with their ground state (8 atoms, 96 k-points, 648-point k-mesh for the density and further k-points of its own for the field's response): 3.2 min on 16 vCPUs (AMD EPYC).", "pydefect, finite-size charge corrections, 13 runs: 2 s each on 4 vCPUs (AMD EPYC), summing to 26 s.", "Its runs, timed or not, include those on the perfect crystal, and any on an element, but not those behind its hull of competing phases."]}}